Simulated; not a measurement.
{"material": "amorphous SiO₂/largely crystalline HfO₂ with an oxide layer of Ag, at 10.9×10¹⁴ cations/cm²", "family": "thinner and thicker dipole layers between amorphous silica and largely crystalline hafnia", "design": {"dopant": "Ag", "codopant": null, "share": 50, "cations": 12}, "added_cations_1e14_per_cm2": {"Ag": 10.88}, "method": "Learned potentials made this structure. NEP89 quenched the two films, and PET-MAD relaxed them, and then, with every mass set to 25 u, melted the middle of the stack at 5000 K, held it at 3200 K for 4.5 ps, cooled it to 1400 K in 9 ps and then to 100 K, and relaxed it. r²SCAN at 500 eV (PAW, Γ point, dipole correction) then relaxed it for up to 12 steps, towards 0.12 eV/Å. Atoms tagged 0 stayed where the potentials put them, and those tagged 2 moved as one body. The undoped stacks' and crystalline oxides' values were calculated beforehand in the DFT code, with the same PAW files. A threshold shift is the vacuum step of a blank, which is the same stack with a layer of HfO₂, less this stack's. The blank's layer has as many cations as this one. What HSE06 adds to the blank is taken from a blank with eight. No cell was tested for whether bonds still join the silica to the hafnia.", "check_against_measurements": "At this dose the method failed its check. With La, Al and Y, mean shifts from the blank were 0.37 V off, where predicting no shift gives 0.29, though the three came out in the measured order. From the stack with no layer, which wasn't the check's zero, they were 0.20 V off. The measured values were interpolated or scaled from other doses, and the other elements and quantities are unchecked at this one. No measured shift was compared for Ag.", "limits": "There is no silicon channel, gate metal or fixed charge, and the layer was put at the interface by hand. The potentials have no explicit long-range electrostatics. PET-MAD's energies favour large dipoles more than r²SCAN's do, so it probably exaggerates differences between layers. The slab's free faces can set its gap. The melt's height is fixed by an assumed volume for each oxide, which the added thickness mostly repeats.", "note": "This is one small glass. Its step scatters from glass to glass by 0.6 to 1.2 V, depending on the layer, so only the mean of many is a prediction. A state's shares are as the DFT code divides it among the atoms, and another division would give other shares.", "zero_of_the_shifts": "The blank only adds HfO₂ to HfO₂, which should shift nothing, yet its vacuum step lies 0.41 ± 0.05 V from that of the stack with no layer, for an unknown cause. So the zero of these shifts is unsure by about that much, and those from the blank were mostly more negative than the measured ones.", "threshold_shift_of_all_cells_V": {"mean": -1.134, "standard_error": 0.082, "cells": 111, "mean_from_the_stack_with_no_layer": -0.73}, "r2SCAN": {"vacuum_step_hafnia_less_silica_eV": -0.584, "slab_gap_eV": 1.507, "highest_filled_state_shares": {"O": 0.4, "Si": 0.0, "Hf": 0.02, "Ag": 0.58}, "lowest_empty_state_shares": {"O": 0.4, "Si": 0.01, "Hf": 0.04, "Ag": 0.56}, "threshold_shift_V": -0.701, "largest_force_left_eV_per_angstrom": 0.091, "dopants": {"Ag": {"effective_coordination_number": 2.53, "oxygen_bond_angstrom": 2.238, "share_of_its_oxygens_on_Si": 0.2, "share_of_its_oxygens_on_Hf": 0.75}}, "Si_O_Si_bridges": 47, "oxygens_on_one_Si": 2, "O_O_bonds": 0}, "structure_from_the_learned_potentials": {"cell_angstrom": [10.5, 10.5, 30.0], "elements": "O O Si Si Si Si O Si O O O Si O O O O O O O O Si Si Si Si O O O O O O O Si O O O O O O Si O Si O O O Si Si Si Si O O Si Si Si O O O Si O O O O O O Si Si Si O O O O O O Hf O O O Hf O Hf O O Hf Hf O Hf O O O O Hf O Hf Hf O O O O O O O O O O O O O O O O Hf O O Hf Hf O Hf O O O O Hf Hf Hf O Hf Hf Hf Hf O O O O O O Hf O O O O Hf Hf O O Hf Ag O Ag Ag O Ag Ag Ag O Ag Ag Ag Ag Ag Ag O O O", "tags": "010000111110011101010010010000100010011011011011111011111011000100110000112111222221222122211122112221212111111212222112121212211211222112112121111111111111111111", "positions_angstrom": [[1.488, 1.186, 7.141], [3.674, 1.483, 10.059], [5.208, 3.607, 6.485], [2.001, 6.512, 8.706], [0.108, 1.765, 7.836], [2.524, 10.424, 6.915], [0.528, 3.74, 11.318], [8.438, 1.848, 13.087], [3.554, 3.196, 11.978], [4.034, 0.508, 12.482], [7.121, 2.585, 12.403], [10.142, 4.735, 8.135], [2.964, 9.984, 8.434], [9.97, 8.855, 10.465], [4.793, 9.629, 10.41], [7.956, 0.336, 13.483], [0.076, 7.246, 5.342], [8.903, 8.444, 12.841], [6.92, 10.474, 6.354], [8.794, 2.713, 14.386], [5.449, 0.636, 6.688], [6.545, 5.991, 6.627], [4.05, 4.718, 11.704], [3.738, 6.014, 6.35], [5.057, 3.62, 8.102], [6.594, 3.822, 10.155], [7.717, 6.801, 5.871], [5.443, 2.107, 6.008], [2.614, 6.814, 5.517], [1.752, 9.341, 5.983], [2.284, 7.188, 10.156], [5.653, 4.68, 9.165], [9.348, 0.839, 7.326], [1.266, 7.563, 7.71], [8.046, 7.187, 10.067], [9.539, 5.99, 7.315], [3.376, 6.123, 7.935], [3.689, 8.301, 12.28], [8.834, 5.83, 10.599], [9.103, 8.836, 6.456], [4.68, 9.552, 12.033], [0.185, 1.758, 9.465], [10.342, 3.314, 7.355], [9.546, 1.625, 11.918], [6.839, 3.993, 11.733], [9.23, 7.217, 6.271], [3.208, 1.637, 11.599], [7.649, 9.533, 12.596], [4.444, 5.143, 10.182], [9.127, 4.748, 9.435], [0.324, 2.192, 11.059], [4.172, 0.146, 9.313], [2.522, 7.322, 11.757], [8.013, 5.104, 11.831], [10.082, 6.421, 11.436], [1.183, 8.004, 12.448], [10.168, 7.991, 11.85], [7.96, 9.428, 8.551], [1.627, 1.354, 11.698], [7.624, 9.746, 10.998], [6.523, 4.466, 6.059], [3.907, 4.44, 5.922], [3.986, 0.092, 6.168], [8.4, 8.799, 9.945], [1.427, 7.761, 6.093], [8.323, 10.082, 7.124], [5.536, 4.736, 12.469], [2.994, 5.816, 12.267], [5.176, 6.732, 6.16], [1.083, 5.178, 8.746], [6.45, 5.825, 8.277], [5.37, 0.556, 8.307], [7.638, 1.388, 20.455], [2.003, 3.058, 15.109], [7.518, 4.269, 22.836], [5.495, 4.352, 17.178], [8.73, 6.399, 17.102], [9.271, 5.522, 20.993], [7.518, 8.05, 24.215], [0.523, 6.803, 22.634], [4.018, 4.274, 22.846], [5.768, 5.385, 23.119], [4.016, 8.053, 24.221], [3.294, 8.724, 20.105], [5.768, 0.141, 23.128], [0.518, 4.274, 22.845], [9.268, 1.504, 24.608], [0.656, 3.348, 19.376], [2.267, 1.509, 24.615], [4.018, 2.805, 24.239], [5.768, 1.506, 24.605], [0.421, 6.88, 20.363], [7.496, 6.916, 20.559], [4.308, 3.059, 19.863], [2.268, 9.201, 24.652], [2.268, 3.953, 24.658], [5.81, 0.544, 20.979], [0.342, 0.547, 18.839], [9.264, 3.949, 24.657], [0.521, 9.528, 22.836], [4.01, 1.556, 22.652], [1.79, 9.734, 16.473], [2.266, 6.758, 24.599], [8.834, 8.283, 17.682], [7.516, 1.551, 22.65], [7.228, 3.064, 19.35], [10.283, 5.947, 18.699], [9.01, 4.236, 17.278], [5.807, 5.493, 20.982], [5.679, 4.327, 19.21], [7.795, 0.147, 18.909], [4.006, 6.804, 22.635], [9.515, 9.536, 19.086], [0.52, 8.051, 24.22], [5.77, 9.197, 24.647], [2.268, 0.147, 23.133], [7.518, 9.524, 22.829], [0.889, 8.418, 19.126], [9.152, 8.087, 20.499], [4.016, 9.528, 22.836], [2.633, 9.32, 18.247], [0.518, 2.804, 24.24], [4.02, 1.213, 20.402], [9.269, 6.754, 24.587], [0.415, 1.649, 20.504], [9.268, 5.385, 23.119], [2.268, 5.391, 23.124], [4.127, 7.076, 20.542], [3.568, 0.562, 18.566], [5.771, 3.951, 24.658], [9.945, 6.475, 15.506], [2.193, 0.736, 21.034], [5.766, 6.757, 24.586], [0.52, 1.556, 22.653], [7.518, 2.802, 24.236], [2.232, 6.016, 20.863], [9.354, 0.244, 20.989], [9.267, 9.194, 24.645], [7.506, 5.725, 18.902], [9.203, 4.204, 19.332], [9.269, 0.141, 23.128], [5.943, 8.023, 20.246], [7.516, 6.797, 22.632], [4.944, 6.55, 16.92], [1.964, 2.063, 17.864], [6.058, 9.163, 12.847], [2.237, 4.778, 18.584], [3.684, 3.645, 16.227], [6.861, 6.662, 16.221], [1.676, 6.019, 15.419], [6.249, 5.777, 14.332], [5.994, 9.494, 18.347], [4.238, 8.355, 17.454], [0.38, 8.383, 15.833], [1.223, 3.851, 13.311], [9.263, 4.923, 14.097], [7.23, 3.516, 15.89], [0.275, 3.608, 16.23], [1.846, 0.992, 15.415], [9.195, 2.729, 20.764], [4.261, 5.94, 18.81], [3.812, 6.099, 15.462]]}, "structure_after_r2SCAN": {"cell_angstrom": [10.5, 10.5, 30.0], "elements": "O O Si Si Si Si O Si O O O Si O O O O O O O O Si Si Si Si O O O O O O O Si O O O O O O Si O Si O O O Si Si Si Si O O Si Si Si O O O Si O O O O O O Si Si Si O O O O O O Hf O O O Hf O Hf O O Hf Hf O Hf O O O O Hf O Hf Hf O O O O O O O O O O O O O O O O Hf O O Hf Hf O Hf O O O O Hf Hf Hf O Hf Hf Hf Hf O O O O O O Hf O O O O Hf Hf O O Hf Ag O Ag Ag O Ag Ag Ag O Ag Ag Ag Ag Ag Ag O O O", "tags": "010000111110011101010010010000100010011011011011111011111011000100110000112111222221222122211122112221212111111212222112121212211211222112112121111111111111111111", "positions_angstrom": [[1.488, 1.186, 7.141], [3.677, 1.485, 10.046], [5.208, 3.607, 6.485], [2.001, 6.512, 8.706], [0.108, 1.765, 7.836], [2.524, 10.424, 6.915], [0.448, 3.699, 11.351], [8.478, 1.793, 13.036], [3.555, 3.198, 11.934], [4.042, 0.511, 12.47], [7.172, 2.564, 12.374], [10.142, 4.735, 8.135], [2.964, 9.984, 8.434], [9.96, 8.842, 10.464], [4.783, 9.624, 10.408], [7.949, 0.309, 13.459], [0.076, 7.246, 5.342], [8.882, 8.402, 12.824], [6.92, 10.474, 6.354], [8.948, 2.654, 14.294], [5.449, 0.636, 6.688], [6.545, 5.991, 6.627], [4.076, 4.715, 11.704], [3.738, 6.014, 6.35], [5.057, 3.62, 8.102], [6.595, 3.799, 10.134], [7.717, 6.801, 5.871], [5.443, 2.107, 6.008], [2.614, 6.814, 5.517], [1.752, 9.341, 5.983], [2.285, 7.185, 10.152], [5.653, 4.68, 9.165], [9.348, 0.839, 7.326], [1.266, 7.563, 7.71], [8.051, 7.17, 10.044], [9.539, 5.99, 7.315], [3.376, 6.123, 7.935], [3.67, 8.305, 12.272], [8.834, 5.814, 10.588], [9.103, 8.836, 6.456], [4.67, 9.545, 12.032], [0.2, 1.748, 9.454], [10.342, 3.314, 7.355], [9.544, 1.504, 11.846], [6.847, 3.965, 11.711], [9.23, 7.217, 6.271], [3.215, 1.636, 11.588], [7.631, 9.497, 12.594], [4.46, 5.16, 10.183], [9.124, 4.733, 9.424], [0.317, 2.152, 11.053], [4.172, 0.146, 9.313], [2.518, 7.315, 11.755], [8.0, 5.1, 11.811], [10.087, 6.404, 11.411], [1.173, 7.984, 12.437], [10.159, 7.969, 11.844], [7.96, 9.428, 8.551], [1.637, 1.342, 11.678], [7.597, 9.706, 10.996], [6.523, 4.466, 6.059], [3.907, 4.44, 5.922], [3.986, 0.092, 6.168], [8.395, 8.784, 9.942], [1.427, 7.761, 6.093], [8.323, 10.082, 7.124], [5.553, 4.69, 12.458], [3.008, 5.812, 12.259], [5.176, 6.732, 6.16], [1.083, 5.178, 8.746], [6.45, 5.825, 8.277], [5.37, 0.556, 8.307], [8.171, 1.378, 20.257], [2.477, 3.037, 14.914], [8.063, 4.286, 22.653], [5.958, 4.364, 17.019], [9.232, 6.384, 16.932], [9.807, 5.518, 20.81], [8.064, 8.067, 24.032], [1.068, 6.82, 22.45], [4.564, 4.291, 22.662], [6.314, 5.402, 22.936], [4.562, 8.07, 24.038], [3.83, 8.765, 19.933], [6.314, 0.158, 22.944], [1.064, 4.29, 22.662], [9.813, 1.521, 24.425], [1.189, 3.338, 19.21], [2.812, 1.526, 24.432], [4.563, 2.822, 24.056], [6.314, 1.523, 24.422], [0.954, 6.864, 20.186], [8.035, 6.919, 20.381], [4.839, 3.068, 19.716], [2.814, 9.218, 24.469], [2.813, 3.97, 24.475], [6.356, 0.542, 20.79], [0.971, 0.484, 18.665], [9.81, 3.966, 24.474], [1.066, 9.544, 22.652], [4.556, 1.572, 22.469], [2.282, 9.692, 16.294], [2.812, 6.775, 24.416], [9.415, 8.267, 17.487], [8.062, 1.568, 22.467], [7.73, 3.065, 19.187], [10.837, 5.916, 18.514], [9.515, 4.203, 17.099], [6.35, 5.501, 20.802], [6.184, 4.334, 19.055], [8.363, 0.157, 18.696], [4.552, 6.82, 22.452], [10.072, 9.523, 18.897], [1.065, 8.068, 24.037], [6.316, 9.214, 24.464], [2.814, 0.164, 22.95], [8.064, 9.541, 22.646], [1.432, 8.385, 18.953], [9.688, 8.085, 20.307], [4.562, 9.545, 22.652], [3.114, 9.387, 18.094], [1.063, 2.821, 24.057], [4.563, 1.218, 20.234], [9.815, 6.771, 24.404], [0.963, 1.632, 20.314], [9.814, 5.402, 22.936], [2.813, 5.408, 22.941], [4.659, 7.118, 20.365], [4.118, 0.606, 18.386], [6.317, 3.968, 24.475], [10.436, 6.391, 15.317], [2.74, 0.738, 20.86], [6.312, 6.774, 24.403], [1.065, 1.573, 22.47], [8.063, 2.819, 24.053], [2.777, 6.037, 20.668], [9.899, 0.24, 20.79], [9.812, 9.211, 24.462], [8.06, 5.717, 18.724], [9.724, 4.188, 19.157], [9.815, 0.158, 22.945], [6.491, 8.028, 20.065], [8.062, 6.814, 22.448], [5.425, 6.605, 16.768], [2.583, 2.197, 17.774], [6.039, 9.146, 12.848], [2.658, 4.942, 18.242], [4.178, 3.64, 16.022], [7.35, 6.687, 16.102], [2.168, 5.966, 15.312], [6.596, 5.744, 14.25], [6.547, 9.519, 18.083], [4.718, 8.399, 17.28], [0.881, 8.338, 15.619], [1.315, 3.814, 13.292], [9.418, 4.882, 14.057], [7.552, 3.458, 15.802], [0.76, 3.543, 16.082], [2.322, 1.012, 15.377], [9.728, 2.709, 20.564], [4.803, 5.972, 18.647], [4.307, 6.117, 15.296]]}, "run_times": ["melt and quench of 2 cells with the learned potential PET-MAD, 64 runs (162 atoms): 2,714 to 6,648 s each on 4 vCPUs (AMD EPYC, Intel Xeon).", "r²SCAN relaxation, 126 runs (162 atoms): 126 to 1,139 s each on 16 vCPUs (AMD EPYC, Intel Xeon).", "HSE06 single point, 3 runs (162 atoms): 479 to 527 s each on 16 vCPUs (AMD EPYC)."]}